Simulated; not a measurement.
{"formula": "Dy2Co7B3", "space_group": "P6/mmm", "property": "surface energy and work function", "of": {"face": "(1 0 -1 1)", "terminations": ["Dy, with CoB at 0.45 Å and 3 Co at 0.65 Å beneath it as cut", "CoB, with 3 Co at 0.20 Å beneath it as cut"]}, "method": {"name": "r²SCAN on a slab", "program": "our DFT code", "known_error": "In our r²SCAN tests on four faces of Fe and Ni, work functions were 0.25 to 1.0 eV too low, and Fe's mean surface energy matched measurement; other magnets' are untested."}, "notes": ["The slab was started in the crystal's magnetic order, and no other was tried at the face.", "The surface stress is rough: in our test on one face of a metal, it went from 0.8 to 1.9 N/m with the mesh and the thickness.", "The moments are sizes, for each element's outermost atoms, however deep those lie. Each is within a sphere whose radius is about 0.4 of its atom's shortest bond, so a change in that bond at the face changes the value by that alone.", "The cut breaks 29.9 Dy–Co (2.87 to 3.17 Å), 20.9 Co–Co (2.41 to 2.90 Å), 13.5 Dy–B (2.90 Å), 9.0 Co–B (2.04 to 2.07 Å) and 1.5 Dy–Dy (2.97 Å) bonds per nm², for the two new faces together.", "The slab's two sides differ, so its energy and stress are their means, and any pair of numbers is in the order of the terminations.", "The slab is bare and stoichiometric. A learned potential (PET-OMat) chose its cut and starting positions, from which r²SCAN relaxed it, with its middle held. A reconstruction may have been missed, and no other thickness was tried.", "The remaining notes are on the crystal's structure and ground state.", "Dy is calculated as trivalent, with its 4f electrons held in the core, so their moment and levels are left out. Its PAW file is pslibrary's, regenerated with an added f projector that was set by agreement with VASP.", "r²SCAN puts the magnetic metals Cr, Fe and Co too low in energy beside many of their compounds, so one that has been made can seem unstable, most of all where that element is among its competing phases.", "r²SCAN can give a metal moments that are too large, or that the real one lacks, and can choose the wrong order."], "caution": "Some of these results are doubtful; see the notes after them.", "values": {"mean_surface_energy_J_per_m2": 2.46, "work_function_eV": [3.74, 4.17], "mean_tensile_surface_stress_averaged_over_directions_N_per_m": 1.4, "outer_atoms_move_out_from_slab_middle_A": [{"Dy": -0.08}, {"Co": -0.04, "B": -0.31}], "moment_within_spheres_of_topmost_atoms_μB": [{"Co": 1.1}, {"Co": 1.18}], "their_moment_within_spheres_in_the_crystal_μB": [{"Co": 0.21}, {"Co": 0.21}]}, "structure": {"cell": {"a": 5.02, "c": 12.584}, "sites": [["Dy", "1a", 0, 0, 0], ["Dy", "1b", 0, 0, 0.5], ["Dy", "2e", 0, 0, 0.2638], ["Co", "2c", "1/3", "2/3", 0], ["Co", "6i", 0.5, 0, 0.1534], ["Co", "6i", 0.5, 0, 0.3851], ["B", "2d", "1/3", "2/3", 0.5], ["B", "4h", "1/3", "2/3", 0.2706]], "relaxed_in": "r²SCAN", "starting_structure": "a measured one from the Crystallography Open Database", "slab": {"atoms": 72, "thickness_A": 12.3, "surface_cell": {"a": 5.02, "b": 13.55, "gamma": 79.3}}}, "ground_state": {"method": "r²SCAN", "program": "our DFT code", "energy_above_hull_meV_per_atom": 33, "magnetic_order_without_4f_moments": "ferromagnetic"}, "notes_on_the_results": {"notes": ["Those differ slightly, which adds to the error of any difference between the runs, and can by itself fail a check.", "Another cut of this face gives 2.46 J/m², as the mean of its two sides."]}, "run_times": {"this_property": ["The learned potential PET-OMat, first guess at the structure, which DFT may not use (24 atoms): 11 s on 4 vCPUs (AMD EPYC).", "The learned potential PET-OMat, screening and relaxations of candidate slabs, 3 runs (at most 96 atoms): from 43 s (1 face) to 1.8 min (5 faces) on 16 vCPUs, summing to 3.5 min.", "Our DFT code, r²SCAN relaxation in a fixed cell, 4 runs (spin-polarised, cell with vacuum): from 55 s (24 atoms, 64 k-points, 5 steps) to 32 min (72 atoms, 24 k-points, 8 steps) on 16 vCPUs, summing to 63 min.", "Our DFT code, r²SCAN single point, 6 runs (spin-polarised): from 22 s (24 atoms, 121 k-points, cell with vacuum) to 30 min (72 atoms, 44 k-points, cell with vacuum) on 16 vCPUs, summing to 69 min.", "Our DFT code, r²SCAN single point (24 atoms, 726 k-points, spin-polarised): 3.1 min on 16 vCPUs (Intel Xeon).", "Together these used 37 vCPU-hours.", "These runs were for 4 cuts of its faces together."]}}